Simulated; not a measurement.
{"formula": "MnTe2S6", "space_group": "C2/m", "property": "lattice thermal conductivity", "of": {"temperature_K": 600}, "method": {"name": "the phonons' Boltzmann equation with three-phonon, four-phonon and isotope scattering but none by spins, and wave-like tunnelling between branches, on forces from r²SCAN+rVV10", "program": "The DFT code, phono3py 4.13 and FourPhonon 1.3, with our own scripts for the force constants", "known_error": "In our test of r²SCAN+rVV10 near 300 K on 14 crystals of layers or chains, and none of molecules, it was typically a factor of 1.4 from the measured value, and mostly too high. None of those was a metal or a magnet, or held hydrogen."}, "notes": ["The crystal is taken as perfectly ordered, and any mixing of its elements on one kind of site, as in a solid solution, would usually lower the conductivity, and greatly if their masses differ widely.", "The conductivity is a mean over directions, for the perfect lattice as it is at 0 K, whether or not that survives to this temperature.", "The force constants were fitted to the forces in 78 randomly displaced supercells, without the long-range forces of Born charges, for which the crystal's gap in r²SCAN+rVV10 is too narrow.", "The forces are those of the antiferromagnetic state that was calculated, at 0 K. Heat that the spins carry is left out, and so is their scattering of phonons. That scattering would lower the lattice's part, above all where the spins are disordered. In our test at 300 K, MnF₂, MnO and MnTe, and NiO and Fe₂O₃ with a U, came out at 0.7 to 1.4 times their measured conductivities, but Cr₂O₃ at 3.4 times.", "The strongest bonds set the cubic forces' share, which says little of a loosely held atom.", "The carriers' medians are weighted by the heat that each mode carries, and that of the free path needn't be the product of the other two. These medians follow whichever modes still carry the heat, so more scattering can raise them.", "Branches are counted from the lowest at each wavevector.", "The phonons' mesh has 1,190 wavevectors, and a listed mode's share of the heat is that of all its equivalent wavevectors together. The modes nearest Γ also stand for the longer waves that the mesh misses, so their shares, and those of the lowest frequencies, depend on the mesh. The four-phonon rates are sampled at random, so the lifetime and share of a mode that is scattered mostly that way can be far off.", "Tunnelling between branches is in the conductivity, and is left out of the shares of the heat and of the medians.", "An element's sites are numbered in the order in which the structure lists them.", "The heat capacity and the diffusivity too are the vibrations' alone.", "Wavevectors q are in the reciprocal axes of the conventional cell.", "The values leave out spin–orbit coupling.", "The remaining notes are on the crystal's structure and ground state.", "r²SCAN+rVV10 can choose the wrong magnetic order, or give one to a crystal that really has none."], "caution": "Some of these results are doubtful; see the notes after them.", "values": {"conductivity_W_per_m_K": 1.7, "conductivity_by_axis_W_per_m_K": {"a": null, "b": 3.6, "c": null}, "principal_conductivities_W_per_m_K": [null, null, 3.6], "isotopically_pure_conductivity_W_per_m_K": 1.7, "conductivity_in_100_nm_grains_W_per_m_K": 1.5, "frequency_below_which_heat_is_carried_in_100_nm_grains_cm-1": {"50%": 56, "90%": 133}, "percent_of_heat_by_the_lowest_three_branches_in_100_nm_grains": 56, "lattice_thermal_diffusivity_mm2_per_s": 0.96, "isochoric_heat_capacity_MJ_per_m3_K": 1.77, "heat_carriers": {"median_free_path_nm": 10, "median_speed_km_per_s": 2.4, "median_lifetime_ps": 3.7, "percent_of_heat_capacity_that_carries_half_the_heat": 1.9}, "frequency_below_which_heat_is_carried_cm-1": {"50%": 48, "90%": 124}, "percent_of_heat_by_frequency_cm-1": {"0 to 20": 13, "20 to 40": 30, "40 to 60": 18, "60 to 80": 13, "80 to 100": 9, "100 to 120": 6, "120 to 140": 4, "140 to 160": 1, "160 to 180": 1, "over 180": 5}, "percent_of_heat_by_branch": {"1": 14, "2": 22, "3": 25, "4": 13, "5": 7, "6": 4, "7 to 27": 15}, "modes_that_carry_the_most_heat": [{"branch": 3, "at": "q = (1/5, 1/17, −1/7)", "equivalent_wavevectors": 4, "frequency_cm-1": 30, "speed_km_per_s": 4.8, "lifetime_ps": 12, "percent_of_heat": 2.2}, {"branch": 3, "at": "q = (0, 1/17, 0)", "equivalent_wavevectors": 2, "frequency_cm-1": 28, "speed_km_per_s": 5.1, "lifetime_ps": 14, "percent_of_heat": 1.8}, {"branch": 3, "at": "q = (1/5, 1/17, 0)", "equivalent_wavevectors": 4, "frequency_cm-1": 31, "speed_km_per_s": 4.7, "lifetime_ps": 10.0, "percent_of_heat": 1.8}, {"branch": 3, "at": "q = (1/5, 0, −1/7)", "equivalent_wavevectors": 2, "frequency_cm-1": 17, "speed_km_per_s": 2.6, "lifetime_ps": 42, "percent_of_heat": 1.4}, {"branch": 3, "at": "q = (1/5, 0, 0)", "equivalent_wavevectors": 2, "frequency_cm-1": 19, "speed_km_per_s": 3.1, "lifetime_ps": 27, "percent_of_heat": 1.3}, {"branch": 3, "at": "q = (0, 0, 1/7)", "equivalent_wavevectors": 2, "frequency_cm-1": 20, "speed_km_per_s": 3.8, "lifetime_ps": 22, "percent_of_heat": 1.3}, {"branch": 3, "at": "q = (0, 1/17, 1/7)", "equivalent_wavevectors": 4, "frequency_cm-1": 32, "speed_km_per_s": 4.8, "lifetime_ps": 7.1, "percent_of_heat": 1.2}, {"branch": 2, "at": "q = (1/5, 1/17, −1/7)", "equivalent_wavevectors": 4, "frequency_cm-1": 17, "speed_km_per_s": 2.1, "lifetime_ps": 28, "percent_of_heat": 1.0}], "heat_capacity_weighted_anharmonic_linewidth_percent_of_frequency": 7.7, "cubic_forces_at_classical_thermal_displacements_percent_of_harmonic": 24, "four_phonon_percent_of_heat_carrying_phonons_scattering": 17, "tunnelling_percent_of_conductivity": 16}, "structure": {"cell": {"a": 11.765, "b": 3.617, "c": 10.646, "beta": 114.26}, "sites": [["Mn", "2a", 0, 0, 0], ["Te", "4i", 0.3439, 0, 0.6807], ["S", "4i", 0.0247, 0, 0.7966], ["S", "4i", 0.3275, 0, 0.3898], ["S", "4i", 0.3525, 0, 0.9205]], "relaxed_in": "r²SCAN+rVV10", "starting_structure": "a calculated one from the Alexandria database"}, "ground_state": {"method": "r²SCAN+rVV10", "program": "dft", "energy_above_hull_meV_per_atom": 81, "magnetic_order": "antiferromagnetic"}, "notes_on_the_results": {"notes": ["The direction of the lowest principal value lies 12° from a.", "The lowest value by direction isn't settled, since much of it is tunnelling between modes, which this method overestimates across weakly bound layers or chains. So only the highest counts as a value. The middle principal value, 0.98, may be too high, since 30% of it is tunnelling between modes, which this method overestimates across weakly bound chains or molecules.", "The conductivity would be 22% higher without four-phonon scattering, and 5% lower in the relaxation-time approximation.", "Our own correction for the longest sound waves, which phono3py's mesh samples poorly, gives 7% of the conductivity.", "The grains' walls are taken to scatter every phonon. The conductivity in grains includes 0.28 W/(m K) of tunnelling, which was calculated again with the walls' scattering added to the modes' widths.", "Tunnelling isn't calculated again for the mean values without four-phonon scattering and with one isotope of each element, but is held at 0.28 W/(m K).", "By the fitted force constants, the lowest optical mode at Γ is 53 cm⁻¹, moving the atoms mostly along a, with 72% of its kinetic energy on Te and 28% on S (13% on S2 and 10% on S1); and the lowest mode of the waves that double the cell, at q = (0, 0, 1/2), is 18 cm⁻¹, moving the atoms mostly along b, with 67% of its kinetic energy on S (25% on S1 and 25% on S2), 18% on Mn and 14% on Te. Under 40 cm⁻¹ the fit can be off by tens of cm⁻¹, and can hide a weak instability. A mode can be low because its atoms are heavy, so these shares needn't show which atom is held most loosely.", "At 600 K its phonons are strongly damped. Heat then also shifts their frequencies, which is left out, and can change the value by a third or more.", "A separate calculation of its harmonic spectrum, by frozen waves, found no imaginary mode at its own wavevectors.", "The remaining notes are on the crystal's structure and ground state.", "Calculated moments can open a gap as narrow as this crystal's in one that is really a metal, as r²SCAN's do in TaSe₂, though a real gap may also be wider."]}, "run_times": {"this_property": ["Drawing of randomly displaced supercells: 1 s on 4 vCPUs (AMD EPYC).", "r²SCAN+rVV10 single point, 82 runs (spin-polarised): from 37 s (54 atoms, 18 k-points) to 4.1 min (90 atoms, 16 k-points) on 16 vCPUs, summing to 2.2 h.", "phono3py and FourPhonon, phonon Boltzmann transport with three-phonon scattering and randomly sampled four-phonon processes, after a fit of force constants to given forces (9 atoms, 1,190 three-phonon q-points): 5.8 min on 16 vCPUs (Intel Xeon).", "Together these used 37 vCPU-hours."]}}